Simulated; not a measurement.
{"formula": "ZrOs2", "space_group": "P6_3/mmc", "property": "plasma frequency and Fermi velocity", "method": {"name": "r²SCAN", "program": "The DFT code and BoltzTraP2 26.3.1", "known_error": "In our tests on 28 metals, its plasma frequencies missed the measured ones by 13% in the median and were mostly too high, most of all in the magnets Fe and FeSn, at 1.7 and 2.6 times the measured."}, "notes": ["BoltzTraP2 interpolated the bands from 520 irreducible k-points. The sums over the Fermi surface are at 300 K, without spin–orbit coupling. The plasma frequency is Drude's, unscreened. All electrons are taken to have one mean free path λ, which isn't calculated. Correlations that make electrons heavier are left out."], "caution": "The crystal's structure or ground state is in some doubt; see the notes after the results.", "values": {"plasma_frequency_eV": 2.99, "rms_fermi_velocity_1e5_m_per_s": 2.66, "resistivity_times_mean_free_path_1e-16_ohm_m2": 16.2, "lowest_plasma_frequency_eV": 2.63, "highest_plasma_frequency_eV": 3.59, "resistivity_times_mean_free_path_along_best_axis_1e-16_ohm_m2": 11.7, "resistivity_times_mean_free_path_along_worst_axis_1e-16_ohm_m2": 20.1}, "structure": {"cell": {"a": 5.197, "c": 8.585}, "sites": [["Zr", "4f", "1/3", "2/3", 0.0672], ["Os", "2a", 0, 0, 0], ["Os", "6h", 0.8277, 0.6554, 0.25]], "relaxed_in": "r²SCAN", "starting_structure": "a measured one from the Crystallography Open Database"}, "ground_state": {"method": "r²SCAN", "program": "dft", "energy_above_hull_meV_per_atom": 0, "magnetic_order": "none"}, "notes_on_the_results": {"notes": ["The plasma frequency is 2.63 eV in the ab plane and 3.59 along c, with a root mean square of 2.99. On their own k-mesh, these sums have 0.81 states per eV and atom at the Fermi level.", "The resistivity times λ is 20.1 × 10⁻¹⁶ Ω m² in the ab plane and 11.7 along c, with a harmonic mean of 16.2.", "The remaining notes are on the crystal's structure and ground state.", "Learned potentials relaxed some other structures of this formula and put them higher, and DFT didn't calculate them, so one may still be lower."]}, "run_times": {"this_property": ["r²SCAN single point with band energies (12 atoms, 320 k-points, bands at 48 k-points): 26 s on 4 vCPUs (AMD EPYC).", "r²SCAN single point with band energies, 6 runs (12 atoms, 320 k-points): from 10 s (bands at 105 k-points) to 28 s (bands at 520 k-points) on 16 vCPUs (AMD EPYC), summing to 1.9 min.", "BoltzTraP2, band interpolation and Boltzmann transport, 4 runs (12 atoms, 13 bands): from 4 s (216 irreducible k-points) to 7 s (520 irreducible k-points) on 4 vCPUs (AMD EPYC), summing to 21 s.", "Together these used 34 vCPU-minutes."]}}